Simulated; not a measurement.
{"formula": "Mo6Co6C", "space_group": "Fd-3m", "property": "orbital make-up of the electronic states", "method": {"name": "r²SCAN, with Löwdin's projections of the states", "program": "our DFT code", "known_error": "In our tests on 61 crystals, our DFT code and VASP agreed within 0.05 eV on a centre and 1 point on a share nine times in ten, but another choice of orbitals often changes a share by 10 to 60% of itself, and typically moves a centre by 0.1 eV, or by 0.3 for an early metal's d and 0.7 for a metal's p."}, "notes": ["Our DFT code projects the states on free atoms' orbitals, made orthogonal by Löwdin's method, and our own script averages over energy, so counts and shares are approximate.", "A shell's centre is the mean energy of the middle 80% of its filled states, over all its element's atoms, and its marks are the means around their 10% and 90% points. Its count includes its share of the bonds, so a formally empty shell has one too.", "Energies are from the Fermi level, and states are counted down to −12 eV, or −17 for Mo 4d and C 2p. A shell may have gaps between its marks, so its centre is a mean and needn't be a level. Weight in a distant band can pull a mark far out, and the centre too.", "Densities of states are of both spins, and are converged to about 5%, except beside narrow peaks and in dips. Those at the Fermi level are averaged over about 0.1 eV, so beside a steep edge they take in its tail.", "The rest of the states lies in shells that aren't named, such as most elements' outer s, or in no orbital, as between the atoms. Most metals' empty p shells aren't projected on, so their neighbours' counts and shares take in part of that weight.", "The remaining notes are on the crystal's structure and ground state.", "r²SCAN puts the magnetic metals Cr, Fe and Co too low in energy beside many of their compounds, so one that has been made can seem unstable, most of all where that element is among its competing phases.", "r²SCAN can give a metal moments that are too large, or that the real one lacks, and can choose the wrong order."], "structure": {"origin_choice": 2, "cell": {"a": 10.887}, "sites": [["Mo", "48f", 0.429, 0.125, 0.125], ["Co", "16c", 0, 0, 0], ["Co", "32e", 0.2051, 0.2051, 0.2051], ["C", "8b", 0.375, 0.375, 0.375]], "relaxed_in": "r²SCAN", "starting_structure": "a calculated one from the Materials Project"}, "values": {"filled_shells": {"Mo 4d": {"electrons_per_atom": 5.2, "centre_eV": -2.84, "lower_mark_eV": -5.5, "upper_mark_eV": -0.6}, "Co 3d": {"electrons_per_atom": 7.7, "centre_eV": -2.83, "lower_mark_eV": -4.8, "upper_mark_eV": -0.7}, "C 2p": {"electrons_per_atom": 3.2, "centre_eV": -5.01, "lower_mark_eV": -6.3, "upper_mark_eV": -2.4}}, "states_at_the_fermi_level_per_eV_per_atom": 0.7, "mean_states_per_eV_per_atom_in_ranges_from_the_fermi_level": {"−1.5 to 0 eV": 0.96, "−0.3 to 0 eV": 0.92, "0 to 0.3 eV": 0.79, "0 to 1.5 eV": 0.95}, "shares_at_the_fermi_level_percent": {"Co 3d": 54, "Mo 4d": 38, "C 2p": 1, "the rest": 7}, "states_at_the_fermi_level_per_eV_per_atom_of_its_element": {"Mo 4d": 0.59, "Co 3d": 0.82, "C 2p": 0.071}}, "ground_state": {"method": "r²SCAN", "program": "our DFT code", "energy_above_hull_meV_per_atom": 33, "magnetic_order": "ferromagnetic"}, "notes_on_the_results": {"notes": ["Within 1.5 eV of the Fermi level the density of states, per eV and atom and averaged over about 0.1 eV, is highest (1.23) at −0.95 eV. Within 1.5 eV of the Fermi level it is lowest (0.69) at the lower end of that range."]}, "run_times": {"this_property": ["Our DFT code, r²SCAN single point with density of states (26 atoms, 6×6×6 k-mesh, 11×11×11 k-mesh for the density of states, spin-polarised): 82 s on 16 vCPUs (AMD EPYC)."]}}